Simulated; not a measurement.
{"material": "amorphous SiO₂/largely crystalline HfO₂ with an oxide layer of 75% Ac and 25% Mg", "family": "dipole layers between amorphous silica and largely crystalline hafnia", "design": {"dopant": "Mg", "codopant": "Ac", "share": 75}, "added_cations_1e14_per_cm2": {"Ac": 5.44, "Mg": 1.81}, "method": "Learned potentials made this structure. NEP89 quenched the two films, and PET-MAD relaxed them, and then, with every mass set to 25 u, melted the middle of the stack at 5000 K, held it at 3200 K for 4.5 ps, cooled it to 1400 K in 9 ps and then to 100 K, and relaxed it. r²SCAN at 500 eV (PAW, Γ point, dipole correction) then relaxed it for up to 12 steps, towards 0.12 eV/Å. Atoms tagged 0 stayed where the potentials put them, and those tagged 2 moved as one body. The undoped stacks' and crystalline oxides' values were calculated beforehand in the DFT code, with the same PAW files. A threshold shift is the vacuum step of a blank, which is the same stack with a layer of HfO₂, less this stack's.", "check_against_measurements": "This method missed its check: for six elements, differences between mean shifts were 0.32 V off, where 0.25 was allowed and predicting no change gives 0.44. That supports a large change's direction, and not its size. The other quantities are unchecked. No measured shift was compared for Ac.", "limits": "There is no silicon channel, gate metal or fixed charge, and the layer was put at the interface by hand. The potentials have no explicit long-range electrostatics. PET-MAD's energies favour large dipoles more than r²SCAN's do, so it probably exaggerates differences between layers. The slab's free faces can set its gap. The melt's height is fixed by an assumed volume for each oxide, which the added thickness mostly repeats.", "note": "This is one small glass. Its step scatters from glass to glass by 0.6 to 1.2 V, depending on the layer, so only the mean of many is a prediction. A state's shares are as the DFT code divides it among the atoms, and another division would give other shares.", "zero_of_the_shifts": "The blank only adds HfO₂ to HfO₂, which should shift nothing, yet its vacuum step lies 0.26 ± 0.05 V from that of the stack with no layer, for an unknown cause. So the zero of these shifts is unsure by about that much, and those from the blank were mostly more negative than the measured ones.", "threshold_shift_of_all_cells_V": {"mean": -0.437, "standard_error": 0.076, "cells": 127, "mean_from_the_stack_with_no_layer": -0.168}, "r2SCAN": {"vacuum_step_hafnia_less_silica_eV": -1.223, "slab_gap_eV": 4.293, "highest_filled_state_shares": {"Si": 0.02, "O": 0.94, "Hf": 0.02, "Ac": 0.02, "Mg": 0.0}, "lowest_empty_state_shares": {"Si": 0.01, "O": 0.56, "Hf": 0.26, "Ac": 0.14, "Mg": 0.03}, "threshold_shift_V": -0.618, "largest_force_left_eV_per_angstrom": 0.084, "dopants": {"Ac": {"effective_coordination_number": 5.65, "oxygen_bond_angstrom": 2.532, "share_of_its_oxygens_on_Si": 0.33, "share_of_its_oxygens_on_Hf": 0.76}, "Mg": {"effective_coordination_number": 4.32, "oxygen_bond_angstrom": 2.022, "share_of_its_oxygens_on_Si": 0.33, "share_of_its_oxygens_on_Hf": 0.89}}, "Si_O_Si_bridges": 42, "oxygens_on_one_Si": 12, "O_O_bonds": 0}, "structure_from_the_learned_potentials": {"cell_angstrom": [10.5, 10.5, 30.0], "elements": "Si O O O O Si Si O O O Si O Si O O Si Si O Si Si O O O O O O O Si O O Si O O O O O O O Si O Si Si O O Si O Si O O O O Si O O O O Si O O O Si O O Si O O Si O O Si Si Si O O O O Hf O O Hf Hf O O O O O Hf O O O O O Hf O O O Hf O O O O O O Hf O O Hf Hf Hf O O O O O Hf O O Hf Hf Hf O O Hf O O Hf O O O O Hf Hf O O Hf O Hf O Hf Hf O Hf Hf O Ac O O Ac Ac O Mg Ac O O O Mg O O O Ac Ac O O", "tags": "1111101001001000110101010100110100111100100110101001001000011110010110111121112112111211121211222122111121221212211111122222212121221122221222221111111111111111111", "positions_angstrom": [[2.998, 2.83, 12.518], [10.399, 6.314, 14.753], [5.75, 0.681, 11.13], [1.81, 0.606, 18.842], [7.732, 6.495, 14.264], [1.683, 9.349, 6.124], [9.136, 6.978, 9.782], [3.358, 4.165, 8.72], [4.925, 0.256, 5.882], [8.134, 7.946, 10.511], [9.61, 0.079, 6.309], [5.833, 0.377, 8.349], [5.233, 2.164, 10.929], [0.012, 7.313, 9.001], [5.95, 8.423, 5.553], [5.747, 9.278, 8.619], [8.175, 2.629, 10.176], [2.293, 6.065, 13.047], [7.364, 8.308, 6.397], [8.244, 0.85, 12.697], [2.105, 6.207, 7.968], [3.08, 4.108, 11.529], [8.967, 1.576, 6.131], [9.472, 0.513, 13.731], [4.511, 8.769, 7.673], [5.737, 8.867, 10.177], [7.072, 8.589, 7.98], [4.584, 9.181, 6.079], [8.651, 1.544, 11.274], [2.081, 1.606, 11.968], [1.116, 0.447, 8.43], [4.795, 5.929, 12.713], [8.209, 4.13, 6.821], [3.106, 8.949, 5.401], [9.391, 8.396, 13.548], [3.347, 8.355, 14.213], [6.565, 3.057, 10.521], [4.632, 2.479, 12.432], [8.014, 2.541, 7.053], [8.266, 6.064, 8.721], [9.105, 7.26, 14.665], [0.682, 6.831, 7.596], [0.907, 7.991, 6.518], [3.214, 9.699, 11.711], [6.226, 9.725, 11.474], [1.533, 2.036, 8.414], [10.386, 9.662, 13.739], [8.243, 2.182, 8.625], [1.216, 4.979, 9.995], [2.145, 10.183, 7.436], [6.48, 2.259, 6.645], [1.848, 0.07, 11.484], [10.131, 0.107, 7.866], [10.202, 5.732, 6.94], [7.664, 9.895, 12.161], [7.892, 6.78, 6.228], [8.597, 5.654, 7.171], [3.987, 2.076, 7.454], [8.492, 9.428, 5.989], [9.579, 6.078, 11.109], [3.385, 5.654, 11.955], [3.48, 6.326, 10.425], [9.274, 3.792, 10.28], [5.31, 1.259, 7.086], [0.48, 10.253, 5.43], [3.927, 2.053, 9.967], [3.064, 2.584, 8.653], [1.335, 10.472, 9.962], [5.455, 8.893, 12.67], [2.675, 5.5, 9.288], [3.948, 9.36, 13.117], [10.459, 4.686, 10.974], [2.232, 5.598, 15.759], [2.686, 3.275, 14.02], [1.886, 9.318, 22.785], [4.493, 2.23, 19.316], [2.707, 9.928, 15.631], [6.162, 8.732, 16.84], [8.885, 9.318, 22.784], [4.661, 8.785, 18.101], [1.947, 6.381, 20.381], [3.637, 8.992, 24.598], [3.869, 7.651, 19.72], [4.786, 5.973, 16.114], [2.045, 3.352, 17.687], [1.882, 1.346, 22.583], [1.035, 4.659, 14.248], [2.128, 5.873, 18.491], [3.582, 5.342, 20.981], [5.386, 4.067, 22.784], [7.247, 10.423, 21.03], [8.886, 4.07, 22.787], [5.312, 6.253, 20.295], [8.725, 0.016, 18.763], [3.635, 1.3, 24.538], [0.134, 6.552, 24.548], [3.637, 10.431, 23.067], [7.242, 5.37, 20.843], [7.136, 6.55, 24.543], [1.887, 4.07, 22.782], [5.64, 10.229, 18.983], [6.995, 2.276, 19.991], [3.648, 10.442, 20.958], [3.147, 1.727, 17.813], [0.138, 3.74, 24.597], [9.673, 2.881, 19.566], [5.385, 7.846, 24.174], [0.135, 10.433, 23.068], [5.428, 0.926, 20.517], [7.134, 3.741, 24.599], [1.028, 8.176, 19.88], [0.135, 8.994, 24.597], [8.883, 1.347, 22.587], [4.557, 3.16, 16.865], [3.441, 4.903, 17.25], [5.156, 5.027, 18.671], [10.423, 10.485, 20.959], [6.187, 3.121, 18.291], [8.925, 4.802, 19.811], [8.885, 7.847, 24.174], [8.887, 6.598, 22.589], [3.637, 6.55, 24.546], [5.385, 2.595, 24.173], [5.383, 1.346, 22.587], [0.135, 1.3, 24.54], [1.765, 9.965, 20.375], [7.134, 8.992, 24.598], [4.218, 0.219, 16.842], [5.383, 6.594, 22.59], [0.749, 9.428, 15.092], [8.886, 2.595, 24.173], [1.885, 7.848, 24.177], [6.88, 1.749, 16.978], [6.456, 7.566, 19.231], [0.136, 5.185, 23.074], [5.387, 9.317, 22.781], [3.636, 5.184, 23.072], [7.136, 1.299, 24.544], [8.791, 1.263, 20.339], [7.136, 5.182, 23.072], [1.884, 6.598, 22.593], [1.886, 2.595, 24.169], [7.137, 10.433, 23.07], [3.635, 3.741, 24.597], [0.707, 7.21, 17.024], [7.804, 4.304, 18.124], [9.267, 6.475, 18.763], [5.394, 1.909, 14.916], [8.646, 8.299, 20.257], [2.824, 8.545, 17.091], [7.084, 10.388, 17.602], [7.019, 6.553, 12.046], [0.801, 9.807, 12.426], [0.196, 5.376, 20.851], [7.192, 1.695, 13.523], [3.689, 6.449, 14.538], [8.937, 7.835, 16.172], [3.908, 0.207, 14.046], [1.888, 1.143, 16.193], [7.006, 6.46, 16.932], [10.388, 2.185, 17.082], [0.29, 4.158, 12.44], [10.397, 3.637, 15.451]]}, "structure_after_r2SCAN": {"cell_angstrom": [10.5, 10.5, 30.0], "elements": "Si O O O O Si Si O O O Si O Si O O Si Si O Si Si O O O O O O O Si O O Si O O O O O O O Si O Si Si O O Si O Si O O O O Si O O O O Si O O O Si O O Si O O Si O O Si Si Si O O O O Hf O O Hf Hf O O O O O Hf O O O O O Hf O O O Hf O O O O O O Hf O O Hf Hf Hf O O O O O Hf O O Hf Hf Hf O O Hf O O Hf O O O O Hf Hf O O Hf O Hf O Hf Hf O Hf Hf O Ac O O Ac Ac O Mg Ac O O O Mg O O O Ac Ac O O", "tags": "1111101001001000110101010100110100111100100110101001001000011110010110111121112112111211121211222122111121221212211111122222212121221122221222221111111111111111111", "positions_angstrom": [[2.975, 2.767, 12.517], [10.415, 6.283, 14.736], [5.739, 0.653, 11.108], [1.786, 0.592, 18.888], [7.744, 6.382, 14.323], [1.683, 9.349, 6.124], [9.135, 6.978, 9.789], [3.358, 4.165, 8.72], [4.925, 0.256, 5.882], [8.136, 7.955, 10.506], [9.61, 0.079, 6.309], [5.833, 0.377, 8.349], [5.229, 2.139, 10.931], [0.012, 7.313, 9.001], [5.95, 8.423, 5.553], [5.747, 9.278, 8.619], [8.178, 2.615, 10.18], [2.282, 6.016, 13.056], [7.364, 8.308, 6.397], [8.252, 0.841, 12.69], [2.105, 6.207, 7.968], [3.041, 4.053, 11.536], [8.967, 1.576, 6.131], [9.475, 0.449, 13.706], [4.511, 8.769, 7.673], [5.723, 8.852, 10.165], [7.072, 8.589, 7.98], [4.584, 9.181, 6.079], [8.669, 1.522, 11.26], [2.072, 1.535, 11.957], [1.116, 0.447, 8.43], [4.791, 5.821, 12.74], [8.209, 4.13, 6.821], [3.106, 8.949, 5.401], [9.331, 8.32, 13.51], [3.364, 8.312, 14.206], [6.567, 3.028, 10.524], [4.617, 2.439, 12.43], [8.014, 2.541, 7.053], [8.266, 6.064, 8.721], [9.103, 7.201, 14.662], [0.682, 6.831, 7.596], [0.907, 7.991, 6.518], [3.188, 9.623, 11.693], [6.227, 9.704, 11.461], [1.533, 2.036, 8.414], [10.358, 9.575, 13.678], [8.243, 2.182, 8.625], [1.207, 4.965, 9.977], [2.145, 10.183, 7.436], [6.48, 2.259, 6.645], [1.83, 0.001, 11.469], [10.131, 0.107, 7.866], [10.202, 5.732, 6.94], [7.65, 9.896, 12.165], [7.892, 6.78, 6.228], [8.597, 5.654, 7.171], [3.987, 2.076, 7.454], [8.492, 9.428, 5.989], [9.582, 6.067, 11.103], [3.377, 5.591, 11.973], [3.474, 6.288, 10.45], [9.268, 3.784, 10.272], [5.31, 1.259, 7.086], [0.48, 10.253, 5.43], [3.93, 2.044, 9.957], [3.064, 2.584, 8.653], [1.345, 10.44, 9.935], [5.448, 8.874, 12.658], [2.675, 5.5, 9.288], [3.934, 9.319, 13.102], [10.455, 4.676, 10.969], [2.201, 5.52, 15.768], [2.65, 3.204, 14.018], [1.819, 9.353, 22.826], [4.425, 2.198, 19.32], [2.681, 9.902, 15.608], [6.141, 8.745, 16.848], [8.817, 9.353, 22.825], [4.63, 8.752, 18.091], [1.888, 6.376, 20.404], [3.569, 9.026, 24.639], [3.811, 7.655, 19.749], [4.722, 6.008, 16.182], [1.989, 3.321, 17.676], [1.814, 1.38, 22.625], [1.008, 4.598, 14.261], [2.085, 5.838, 18.533], [3.524, 5.366, 21.036], [5.318, 4.101, 22.825], [7.177, 10.422, 21.068], [8.819, 4.104, 22.828], [5.252, 6.259, 20.306], [8.686, 0.024, 18.794], [3.567, 1.334, 24.579], [0.067, 6.586, 24.59], [3.569, 10.465, 23.108], [7.185, 5.391, 20.888], [7.068, 6.584, 24.584], [1.819, 4.104, 22.824], [5.543, 10.223, 19.006], [6.919, 2.266, 20.028], [3.581, 10.453, 21.022], [3.085, 1.698, 17.788], [0.07, 3.775, 24.638], [9.602, 2.874, 19.632], [5.318, 7.88, 24.215], [0.067, 10.467, 23.11], [5.348, 0.917, 20.535], [7.066, 3.775, 24.64], [0.976, 8.177, 19.921], [0.067, 9.028, 24.638], [8.816, 1.381, 22.628], [4.511, 3.14, 16.872], [3.395, 4.873, 17.281], [5.096, 5.005, 18.715], [10.367, 10.501, 21.002], [6.116, 3.102, 18.325], [8.853, 4.79, 19.84], [8.817, 7.881, 24.216], [8.819, 6.632, 22.631], [3.569, 6.584, 24.587], [5.317, 2.629, 24.214], [5.315, 1.38, 22.629], [0.067, 1.334, 24.581], [1.711, 9.97, 20.414], [7.066, 9.026, 24.639], [4.187, 0.223, 16.793], [5.316, 6.628, 22.631], [0.755, 9.35, 15.005], [8.818, 2.629, 24.214], [1.817, 7.882, 24.219], [6.865, 1.747, 17.024], [6.388, 7.56, 19.236], [0.068, 5.219, 23.116], [5.319, 9.351, 22.823], [3.569, 5.218, 23.114], [7.068, 1.333, 24.586], [8.723, 1.257, 20.376], [7.068, 5.216, 23.113], [1.816, 6.632, 22.634], [1.818, 2.629, 24.211], [7.069, 10.467, 23.112], [3.568, 3.775, 24.639], [0.681, 7.196, 17.03], [7.741, 4.286, 18.176], [9.219, 6.445, 18.786], [5.397, 1.868, 14.936], [8.624, 8.282, 20.326], [2.803, 8.525, 17.069], [7.029, 10.384, 17.652], [7.027, 6.552, 12.093], [0.738, 9.72, 12.34], [0.124, 5.4, 20.905], [7.23, 1.729, 13.513], [3.639, 6.407, 14.564], [8.938, 7.826, 16.146], [3.853, 0.186, 14.001], [1.782, 1.046, 16.258], [7.002, 6.447, 16.945], [10.272, 2.147, 17.107], [0.282, 4.125, 12.428], [10.334, 3.593, 15.423]]}, "run_times": ["melt and quench of 2 cells with the learned potential PET-MAD, 64 runs (163 atoms): 2,132 to 4,833 s each on 4 vCPUs (AMD EPYC, Intel Xeon).", "r²SCAN relaxation, 127 runs (163 atoms): 269 to 2,180 s each on 16 vCPUs (AMD EPYC, Intel Xeon).", "HSE06 single point, 4 runs (163 atoms): 701 to 1,604 s each on 16 vCPUs (AMD EPYC, Intel Xeon)."]}